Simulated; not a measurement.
{"formula": "Ti19O30", "space_group": "P1", "property": "electric field gradients and quadrupole couplings", "method": {"name": "r²SCAN+U (U = 1.4 eV on Ti)", "program": "dft", "known_error": "In our tests on 74 crystals, none a known magnet or with a U, 83 quadrupole couplings lay typically 10% from the measured ones, but small ones can be far off, and in four salts with nearly degenerate d orbitals Fe's Mössbauer splittings were mostly 1.6 to 3 times too large."}, "notes": ["The gradients are for atoms at rest. Vzz is the tensor's principal value of largest size. A coupling is the size of eQVzz/h, for the isotope's tabulated quadrupole moment Q (Stone, IAEA, INDC(NDS)-0833, 2021). A site's number counts its element's sites in the structure's order.", "The gradients are those of the magnetic state, whose order, uneven filling of the orbitals or slight distortion can give a site a gradient or an asymmetry that the structure's symmetry forbids. Where it makes a site's atoms differ, the largest is given. An NQR line leaves out the hyperfine field of that order, which would split it.", "The remaining notes are on the crystal's structure and ground state.", "r²SCAN+U can choose the wrong magnetic order, or give one to a crystal that really has none.", "A U can give moments to a compound with one d electron that really has none, as it does the metal SrVO₃, and VO₂, whose ions really pair."], "caution": "Some of these results are doubtful; see the notes after them.", "values": {"sites": {"Ti1": {"Vzz_1e21_V_per_m2": -1.48, "asymmetry": 0.65, "Vzz_axis": "at 81° to its shortest bond (to O)", "isotope": "49Ti", "quadrupole_coupling_size_MHz": 8.86, "highest_NQR_line_MHz": 1.81}, "Ti2": {"Vzz_1e21_V_per_m2": -4.27, "asymmetry": 0.91, "Vzz_axis": "at 56° to its shortest bond (to O)", "isotope": "49Ti", "quadrupole_coupling_size_MHz": 25.5, "highest_NQR_line_MHz": 4.97}, "Ti3": {"Vzz_1e21_V_per_m2": 5.81, "asymmetry": 0.36, "Vzz_axis": "at 25° to its shortest bond (to O)", "isotope": "49Ti", "quadrupole_coupling_size_MHz": 34.7, "highest_NQR_line_MHz": 7.34}, "Ti4": {"Vzz_1e21_V_per_m2": 4.52, "asymmetry": 0.16, "Vzz_axis": "at 17° to its shortest bond (to O)", "isotope": "49Ti", "quadrupole_coupling_size_MHz": 27.0, "highest_NQR_line_MHz": 5.77}, "Ti5": {"Vzz_1e21_V_per_m2": 4.4, "asymmetry": 0.56, "Vzz_axis": "towards a neighbouring O", "isotope": "49Ti", "quadrupole_coupling_size_MHz": 26.3, "highest_NQR_line_MHz": 5.45}, "Ti6": {"Vzz_1e21_V_per_m2": 5.06, "asymmetry": 0.21, "Vzz_axis": "towards a neighbouring O", "isotope": "49Ti", "quadrupole_coupling_size_MHz": 30.2, "highest_NQR_line_MHz": 6.44}, "Ti7": {"Vzz_1e21_V_per_m2": -2.11, "asymmetry": 0.93, "Vzz_axis": "at 40° to its shortest bond (to O)", "isotope": "49Ti", "quadrupole_coupling_size_MHz": 12.6, "highest_NQR_line_MHz": 2.45}, "Ti8": {"Vzz_1e21_V_per_m2": 4.48, "asymmetry": 0.35, "Vzz_axis": "at 16° to its shortest bond (to O)", "isotope": "49Ti", "quadrupole_coupling_size_MHz": 26.8, "highest_NQR_line_MHz": 5.66}, "Ti9": {"Vzz_1e21_V_per_m2": -2.27, "asymmetry": 0.87, "Vzz_axis": "towards a neighbouring O", "isotope": "49Ti", "quadrupole_coupling_size_MHz": 13.5, "highest_NQR_line_MHz": 2.66}, "Ti10": {"Vzz_1e21_V_per_m2": 4.75, "asymmetry": 0.35, "Vzz_axis": "at 16° to its shortest bond (to O)", "isotope": "49Ti", "quadrupole_coupling_size_MHz": 28.3, "highest_NQR_line_MHz": 6.0}, "Ti11": {"Vzz_1e21_V_per_m2": 4.03, "asymmetry": 0.55, "Vzz_axis": "towards a neighbouring O", "isotope": "49Ti", "quadrupole_coupling_size_MHz": 24.1, "highest_NQR_line_MHz": 5.0}, "Ti12": {"Vzz_1e21_V_per_m2": 5.55, "asymmetry": 0.09, "Vzz_axis": "towards a neighbouring O", "isotope": "49Ti", "quadrupole_coupling_size_MHz": 33.2, "highest_NQR_line_MHz": 7.1}, "Ti13": {"Vzz_1e21_V_per_m2": 6.05, "asymmetry": 0.19, "Vzz_axis": "at 19° to its shortest bond (to O)", "isotope": "49Ti", "quadrupole_coupling_size_MHz": 36.1, "highest_NQR_line_MHz": 7.72}, "Ti14": {"Vzz_1e21_V_per_m2": 5.96, "asymmetry": 0.5, "Vzz_axis": "towards a neighbouring O", "isotope": "49Ti", "quadrupole_coupling_size_MHz": 35.6, "highest_NQR_line_MHz": 7.43}, "Ti15": {"Vzz_1e21_V_per_m2": -2.74, "asymmetry": 0.69, "Vzz_axis": "at 47° to its shortest bond (to O)", "isotope": "49Ti", "quadrupole_coupling_size_MHz": 16.4, "highest_NQR_line_MHz": 3.33}, "Ti16": {"Vzz_1e21_V_per_m2": 4.81, "asymmetry": 0.22, "Vzz_axis": "towards a neighbouring O", "isotope": "49Ti", "quadrupole_coupling_size_MHz": 28.7, "highest_NQR_line_MHz": 6.12}, "Ti17": {"Vzz_1e21_V_per_m2": 4.45, "asymmetry": 0.29, "Vzz_axis": "towards a neighbouring O", "isotope": "49Ti", "quadrupole_coupling_size_MHz": 26.6, "highest_NQR_line_MHz": 5.65}, "Ti18": {"Vzz_1e21_V_per_m2": 4.16, "asymmetry": 0.5, "Vzz_axis": "at 13° to its shortest bond (to O)", "isotope": "49Ti", "quadrupole_coupling_size_MHz": 24.9, "highest_NQR_line_MHz": 5.19}, "Ti19": {"Vzz_1e21_V_per_m2": 4.71, "asymmetry": 0.26, "Vzz_axis": "towards a neighbouring O", "isotope": "49Ti", "quadrupole_coupling_size_MHz": 28.1, "highest_NQR_line_MHz": 5.99}, "O1": {"Vzz_1e21_V_per_m2": -3.34, "asymmetry": 0.24, "isotope": "17O", "quadrupole_coupling_size_MHz": 2.07, "highest_NQR_line_MHz": 0.613}, "O2": {"Vzz_1e21_V_per_m2": -2.82, "asymmetry": 0.51, "isotope": "17O", "quadrupole_coupling_size_MHz": 1.75, "highest_NQR_line_MHz": 0.501}, "O3": {"Vzz_1e21_V_per_m2": -1.7, "asymmetry": 0.63, "isotope": "17O", "quadrupole_coupling_size_MHz": 1.05, "highest_NQR_line_MHz": 0.296}, "O4": {"Vzz_1e21_V_per_m2": -2.62, "asymmetry": 0.3, "isotope": "17O", "quadrupole_coupling_size_MHz": 1.62, "highest_NQR_line_MHz": 0.479}, "O5": {"Vzz_1e21_V_per_m2": -2.76, "asymmetry": 0.56, "isotope": "17O", "quadrupole_coupling_size_MHz": 1.71, "highest_NQR_line_MHz": 0.486}, "O6": {"Vzz_1e21_V_per_m2": -2.57, "asymmetry": 0.5, "isotope": "17O", "quadrupole_coupling_size_MHz": 1.59, "highest_NQR_line_MHz": 0.457}, "O7": {"Vzz_1e21_V_per_m2": -2.66, "asymmetry": 0.4, "isotope": "17O", "quadrupole_coupling_size_MHz": 1.65, "highest_NQR_line_MHz": 0.48}, "O8": {"Vzz_1e21_V_per_m2": -2.76, "asymmetry": 0.33, "isotope": "17O", "quadrupole_coupling_size_MHz": 1.71, "highest_NQR_line_MHz": 0.503}, "O9": {"Vzz_1e21_V_per_m2": -2.38, "asymmetry": 0.46, "isotope": "17O", "quadrupole_coupling_size_MHz": 1.48, "highest_NQR_line_MHz": 0.426}, "O10": {"Vzz_1e21_V_per_m2": -2.29, "asymmetry": 0.6, "isotope": "17O", "quadrupole_coupling_size_MHz": 1.42, "highest_NQR_line_MHz": 0.4}, "O11": {"Vzz_1e21_V_per_m2": -2.47, "asymmetry": 0.33, "isotope": "17O", "quadrupole_coupling_size_MHz": 1.53, "highest_NQR_line_MHz": 0.449}, "O12": {"Vzz_1e21_V_per_m2": -3.41, "asymmetry": 0.17, "isotope": "17O", "quadrupole_coupling_size_MHz": 2.11, "highest_NQR_line_MHz": 0.629}, "O13": {"Vzz_1e21_V_per_m2": -2.56, "asymmetry": 0.47, "isotope": "17O", "quadrupole_coupling_size_MHz": 1.59, "highest_NQR_line_MHz": 0.458}, "O14": {"Vzz_1e21_V_per_m2": -2.93, "asymmetry": 0.63, "isotope": "17O", "quadrupole_coupling_size_MHz": 1.81, "highest_NQR_line_MHz": 0.51}, "O15": {"Vzz_1e21_V_per_m2": -2.52, "asymmetry": 0.18, "isotope": "17O", "quadrupole_coupling_size_MHz": 1.56, "highest_NQR_line_MHz": 0.465}, "O16": {"Vzz_1e21_V_per_m2": -2.57, "asymmetry": 0.52, "isotope": "17O", "quadrupole_coupling_size_MHz": 1.59, "highest_NQR_line_MHz": 0.455}, "O17": {"Vzz_1e21_V_per_m2": -3.32, "asymmetry": 0.2, "isotope": "17O", "quadrupole_coupling_size_MHz": 2.06, "highest_NQR_line_MHz": 0.612}, "O18": {"Vzz_1e21_V_per_m2": -3.12, "asymmetry": 0.45, "isotope": "17O", "quadrupole_coupling_size_MHz": 1.93, "highest_NQR_line_MHz": 0.558}, "O19": {"Vzz_1e21_V_per_m2": -2.73, "asymmetry": 0.32, "isotope": "17O", "quadrupole_coupling_size_MHz": 1.69, "highest_NQR_line_MHz": 0.498}, "O20": {"Vzz_1e21_V_per_m2": -2.57, "asymmetry": 0.44, "isotope": "17O", "quadrupole_coupling_size_MHz": 1.59, "highest_NQR_line_MHz": 0.461}, "O21": {"Vzz_1e21_V_per_m2": -2.91, "asymmetry": 0.2, "isotope": "17O", "quadrupole_coupling_size_MHz": 1.8, "highest_NQR_line_MHz": 0.536}, "O22": {"Vzz_1e21_V_per_m2": -1.99, "asymmetry": 0.14, "isotope": "17O", "quadrupole_coupling_size_MHz": 1.23, "highest_NQR_line_MHz": 0.368}, "O23": {"Vzz_1e21_V_per_m2": -2.99, "asymmetry": 0.39, "isotope": "17O", "quadrupole_coupling_size_MHz": 1.85, "highest_NQR_line_MHz": 0.539}, "O24": {"Vzz_1e21_V_per_m2": -2.28, "asymmetry": 0.28, "isotope": "17O", "quadrupole_coupling_size_MHz": 1.41, "highest_NQR_line_MHz": 0.417}, "O25": {"Vzz_1e21_V_per_m2": -2.27, "asymmetry": 0.49, "isotope": "17O", "quadrupole_coupling_size_MHz": 1.41, "highest_NQR_line_MHz": 0.404}, "O26": {"Vzz_1e21_V_per_m2": -2.47, "asymmetry": 0.34, "isotope": "17O", "quadrupole_coupling_size_MHz": 1.53, "highest_NQR_line_MHz": 0.449}, "O27": {"Vzz_1e21_V_per_m2": -2.12, "asymmetry": 0.18, "isotope": "17O", "quadrupole_coupling_size_MHz": 1.31, "highest_NQR_line_MHz": 0.39}, "O28": {"Vzz_1e21_V_per_m2": -2.5, "asymmetry": 0.53, "isotope": "17O", "quadrupole_coupling_size_MHz": 1.55, "highest_NQR_line_MHz": 0.443}, "O29": {"Vzz_1e21_V_per_m2": 2.47, "asymmetry": 0.94, "isotope": "17O", "quadrupole_coupling_size_MHz": 1.53, "highest_NQR_line_MHz": 0.408}, "O30": {"Vzz_1e21_V_per_m2": -2.68, "asymmetry": 0.21, "isotope": "17O", "quadrupole_coupling_size_MHz": 1.66, "highest_NQR_line_MHz": 0.492}}}, "structure": {"cell": {"a": 5.141, "b": 5.526, "c": 21.278, "alpha": 94.79, "beta": 90.14, "gamma": 117.64}, "sites": [["Ti", "1a", 0, 0, 0], ["Ti", "1a", 0.0217, 0.0547, 0.8673], ["Ti", "1a", 0.0966, 0.1979, 0.3026], ["Ti", "1a", 0.1179, 0.2367, 0.1593], ["Ti", "1a", 0.2021, 0.4253, 0.6045], ["Ti", "1a", 0.2187, 0.4476, 0.4633], ["Ti", "1a", 0.3217, 0.6347, 0.7732], ["Ti", "1a", 0.4002, 0.8054, 0.2008], ["Ti", "1a", 0.41, 0.8227, 0.0562], ["Ti", "1a", 0.5042, 1.0144, 0.5029], ["Ti", "1a", 0.512, 0.0391, 0.3624], ["Ti", "1a", 0.6092, 0.197, 0.8027], ["Ti", "1a", 0.6229, 0.2565, 0.6643], ["Ti", "1a", 0.7016, 0.3976, 0.1011], ["Ti", "1a", 0.7189, 0.4468, 0.9551], ["Ti", "1a", 0.792, 0.6074, 0.4001], ["Ti", "1a", 0.8069, 0.6331, 0.2604], ["Ti", "1a", 0.9061, 0.82, 0.7059], ["Ti", "1a", 0.9159, 0.8549, 0.5658], ["O", "1a", -0.0234, 0.6485, 0.0394], ["O", "1a", -0.0041, 0.7689, 0.9226], ["O", "1a", 0.0459, 0.3706, 0.8157], ["O", "1a", 0.0716, 0.5394, 0.6884], ["O", "1a", 0.1663, 0.9156, 0.7846], ["O", "1a", 0.1853, 0.6706, 0.5468], ["O", "1a", 0.1983, 0.0929, 0.6464], ["O", "1a", 0.2409, 0.7915, 0.4194], ["O", "1a", 0.2471, 0.182, 0.522], ["O", "1a", 0.2566, 0.9048, 0.2793], ["O", "1a", 0.3479, 0.3205, 0.3809], ["O", "1a", 0.3778, 0.0505, 0.1382], ["O", "1a", 0.3891, 0.4621, 0.2434], ["O", "1a", 0.4266, 0.1796, 0.0182], ["O", "1a", 0.4328, 0.5781, 0.1226], ["O", "1a", 0.4686, 0.2808, 0.8826], ["O", "1a", 0.5651, 0.7021, 0.9895], ["O", "1a", 0.5681, 0.4692, 0.7456], ["O", "1a", 0.6168, 0.8629, 0.836], ["O", "1a", 0.6538, 0.6021, 0.6213], ["O", "1a", 0.6458, 0.9863, 0.7197], ["O", "1a", 0.6591, 0.7317, 0.4827], ["O", "1a", 0.7633, 0.1401, 0.5842], ["O", "1a", 0.776, 0.8564, 0.3438], ["O", "1a", 0.7956, 0.2828, 0.4438], ["O", "1a", 0.848, 0.9959, 0.2191], ["O", "1a", 0.8283, 0.3671, 0.319], ["O", "1a", 0.8693, 0.112, 0.0776], ["O", "1a", 0.9292, 0.2292, 0.9483], ["O", "1a", 0.9446, 0.5194, 0.1788]], "relaxed_in": "r²SCAN+U (U = 1.4 eV on Ti)", "starting_structure": "a calculated one from the Materials Project"}, "ground_state": {"method": "r²SCAN+U", "program": "dft", "energy_above_hull_meV_per_atom": 27, "magnetic_order": "antiferromagnetic", "kind_of_order_is_decided_in_this_method": false}, "notes_on_the_results": {"notes": ["Where the asymmetry is near 1, Vzz's sign and axis say little.", "The remaining notes are on the crystal's structure and ground state.", "The magnetic order is undecided, since the lowest states are too close to rank with confidence.", "Against the structure on which the magnetic orders were first compared, the lowest one's relaxation shifts atoms by up to 0.08 Å.", "The electrons with a U may settle in several states, and this is the lowest that a search found in this cell."]}, "run_times": {"this_property": ["r²SCAN+U single point with electric field gradients (98 atoms, 64 k-points, spin-polarised): 43 min on 32 vCPUs (AMD EPYC)."]}}